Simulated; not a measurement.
{"formula": "ZnV2O6", "space_group": "C2/m", "property": "Bader charges", "method": {"name": "r²SCAN, with Bader's analysis of the density", "program": "our DFT code", "known_error": "In our tests on over 100 crystals, our DFT code's and VASP's mean charges of an element differed by 0.01 e in the median, and by about 0.3 e at most, in perchlorates, where our DFT code's match a calculation with all the electrons."}, "notes": ["Sites are numbered by element in the order of the structure's list, and are given only where an element's atoms differ by 0.05 e or more.", "A Bader charge is not an oxidation state: in a salt it's usually smaller, and in an alloy it also counts how the atoms share the space.", "Our own script averages the atoms' charges, and gives any maximum of the density on a bond between two like atoms of a non-metal or metalloid to those atoms.", "The remaining notes are on the crystal's structure and ground state.", "A measured crystal that otherwise matches it is reported with a distortion to a lower symmetry, which the calculated one lacks.", "In our tests on thirteen oxides of pentavalent V, the gap in r²SCAN was from 13% narrower than the measured one to 30% wider, and more often wider."], "values": {"mean_charges_e": {"Zn": 1.46, "V": 2.32, "O": -1.02}, "charges_of_unlike_sites_e": {"O1": -0.98, "O2": -1.1, "O3": -0.97}, "mean_basin_volumes_Å3": {"Zn": 9.1, "V": 6.7, "O": 12.9}}, "structure": {"cell": {"a": 9.265, "b": 3.478, "c": 6.632, "beta": 110.34}, "sites": [["Zn", "2a", 0, 0, 0], ["V", "4i", 0.1959, 0, 0.6607], ["O", "4i", 0.0379, 0, 0.7276], ["O", "4i", 0.3059, 0, 0.4325], ["O", "4i", 0.3458, 0, 0.8888]], "relaxed_in": "r²SCAN", "starting_structure": "a calculated one from the Materials Project"}, "ground_state": {"method": "r²SCAN", "program": "our DFT code", "energy_above_hull_meV_per_atom": 4, "magnetic_order": "none"}, "run_times": {"this_property": ["Our DFT code, r²SCAN single point with Bader charges (9 atoms, 480 k-points): 16 s on 4 vCPUs (AMD EPYC)."]}}